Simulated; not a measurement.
{"formula": "Fe7GaAl4", "space_group": "P-3m1", "property": "magnetic moments under pressure", "method": {"name": "r²SCAN, from cells of slightly less and more volume with the shape and atoms relaxed, at 0 K", "program": "dft", "known_error": "In our tests of r²SCAN on three strongly magnetic metals, the net moment's fall with pressure was within 12% of the measured one in two of them, but three times too small in YFe₂, and in 29 crystals whose d ln m/d ln V was 1 or more, another meta-GGA found no magnetic order in half, and typically differed by a factor of two in the rest."}, "notes": ["The remaining notes are on the crystal's structure and ground state.", "r²SCAN puts the magnetic metals Cr, Fe and Co too low in energy beside many of their compounds, so one that has been made can seem unstable, most of all where that element is among its competing phases.", "r²SCAN can give a metal moments that are too large, or that the real one lacks, and can choose the wrong order."], "caution": "Some of these results are doubtful; see the notes after them.", "values": {"log_moment_slope_with_log_volume": 0.92, "hydrostatic_bulk_modulus_GPa": 135}, "structure": {"cell": {"a": 4.132, "c": 10.187}, "sites": [["Fe", "1a", 0, 0, 0], ["Fe", "2c", 0, 0, 0.2372], ["Fe", "2d", "1/3", "2/3", 0.1833], ["Fe", "2d", "1/3", "2/3", 0.4254], ["Ga", "1b", 0, 0, 0.5], ["Al", "2d", "1/3", "2/3", 0.6696], ["Al", "2d", "1/3", "2/3", 0.9244]], "relaxed_in": "r²SCAN", "starting_structure": "a calculated one from the Alexandria database"}, "ground_state": {"method": "r²SCAN", "program": "dft", "energy_above_hull_meV_per_atom": 48, "magnetic_order": "ferromagnetic"}, "notes_on_the_results": {"notes": ["With 2% less and more volume (steps of 0.02 in ln V), and the shape and atoms relaxed, in the same magnetic order, the pressure changes by +2.79 and −2.61 GPa, which is a bulk modulus of 135 GPa. Each 1% of volume changes a by 0.33% and c by 0.33%.", "The integral of the spin density's size, which is 1.62 μB per atom, changes by −1.93% when squeezed and by +1.76% when stretched, so d ln m/d ln V is 0.92. The net moment changes by −0.344 and +0.302 μB per formula unit.", "Its elastic constants didn't settle whether the structure is mechanically stable, and these results are for it with its symmetry kept."]}, "run_times": {"this_property": ["r²SCAN relaxation in a fixed cell, 7 runs (12 atoms, 576 k-points, spin-polarised): from 35 s (1 step) to 83 s (4 steps) on 16 vCPUs (AMD EPYC), summing to 7.2 min."]}}